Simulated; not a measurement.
{"formula": "C6H8Li2O4", "space_group": "P-1", "property": "effective masses", "method": {"name": "r²SCAN+rVV10 without spin–orbit coupling or phonons, as the bare bands' conductivity masses, averaged over each edge's carriers at 300 K", "program": "The DFT code and BoltzTraP2 26.3.1"}, "notes": ["The layers lie in the ab plane.", "A carrier's mass is the harmonic mean over directions.", "The distance to the next band is the least at one k-point, among the states within 0.1 eV of the edge.", "A density-of-states mass gives the effective density of states at 300 K, and can lie under the conductivity mass where a band isn't parabolic.", "Values are capped at 50 mₑ. A heavier mass is only rough, and the interpolation's noise can make it far too light.", "Coordinates of k are in the reciprocal axes of the conventional cell.", "The remaining notes are on the crystal's structure and ground state.", "The gap in r²SCAN+rVV10 is typically 20 to 30% too narrow, by our tests."], "caution": "Some of these results are doubtful; see the notes after them.", "structure": {"cell": {"a": 6.157, "b": 9.837, "c": 12.011, "alpha": 102.95, "beta": 101.68, "gamma": 89.8}, "sites": [["Li", "2i", 0.0984, 0.392, 0.4421], ["Li", "2i", 0.1134, 0.1966, 0.5984], ["Li", "2i", 0.3837, 0.6436, 0.4007], ["Li", "2i", 0.3992, 0.9246, 0.5577], ["H", "2i", -0.006, 0.2917, 0.9017], ["H", "2i", 0.071, 0.9184, 0.8236], ["H", "2i", 0.0391, 0.6321, 0.8062], ["H", "2i", 0.1074, 0.1474, 0.9553], ["H", "2i", 0.1452, 0.5161, 0.8951], ["H", "2i", 0.197, 0.1357, 0.2592], ["H", "2i", 0.1914, 0.192, 0.8345], ["H", "2i", 0.2772, 0.9577, 0.0659], ["H", "2i", 0.2449, 0.6924, 0.9349], ["H", "2i", 0.2921, 0.5083, 0.1801], ["H", "2i", 0.2902, 0.7584, 0.7337], ["H", "2i", 0.391, 0.8114, 0.1165], ["H", "2i", 0.3642, 0.3999, 0.0552], ["H", "2i", 0.4701, 0.9812, 0.2014], ["H", "2i", 0.4408, 0.2388, 0.1808], ["H", "2i", 0.4707, 0.5747, 0.105], ["C", "2i", 0.0271, 0.9151, 0.6423], ["C", "2i", 0.0608, 0.0597, 0.2456], ["C", "2i", 0.0509, 0.1863, 0.8762], ["C", "2i", 0.1373, 0.9097, 0.2054], ["C", "2i", 0.1887, 0.6041, 0.8611], ["C", "2i", 0.2259, 0.8565, 0.3159], ["C", "2i", 0.2765, 0.4536, 0.6828], ["C", "2i", 0.3311, 0.9157, 0.1436], ["C", "2i", 0.3728, 0.5668, 0.7917], ["C", "2i", 0.426, 0.4824, 0.133], ["C", "2i", 0.4343, 0.6959, 0.7498], ["C", "2i", 0.4743, 0.338, 0.3611], ["O", "2i", 0.0259, 0.1988, 0.4311], ["O", "2i", 0.1268, 0.4876, 0.6065], ["O", "2i", 0.1478, 0.7429, 0.3266], ["O", "2i", 0.1522, 0.0088, 0.6278], ["O", "2i", 0.3485, 0.4396, 0.3764], ["O", "2i", 0.3523, 0.3331, 0.6714], ["O", "2i", 0.3708, 0.9328, 0.394], ["O", "2i", 0.4737, 0.7376, 0.5666]], "relaxed_in": "r²SCAN+rVV10", "starting_structure": "a measured one from the Crystallography Open Database"}, "values": {"electron_mass_mₑ": 17, "electron_masses_by_direction_mₑ": {"at 3° from a": 7.1, "at 8° from the normal to the ab plane": 33, "at 6° from the normal to the ac plane": "over 50"}, "electron_mass_within_layers_mₑ": 14, "electron_density_of_states_mass_mₑ": 9.7, "effective_density_of_conduction_states_at_300_K_per_cm3": 7.6e+20, "conduction_bottom_at": "zone-boundary point k = (0, 0, 0.5)", "distance_to_the_next_conduction_band_eV": 0.07, "hole_mass_mₑ": 22, "hole_masses_by_direction_mₑ": {"at 20° from [1−1−1]": 11, "at 14° from b": 36, "at 12° from the normal to the bc plane": "over 50"}, "hole_mass_within_layers_mₑ": 34, "hole_density_of_states_mass_mₑ": 10, "effective_density_of_valence_states_at_300_K_per_cm3": 8.4e+20, "valence_top_at": "zone-boundary point k = (0, 0, 0.5)", "distance_to_the_next_valence_band_eV": 0.01}, "ground_state": {"method": "r²SCAN+rVV10", "program": "dft", "energy_above_hull_meV_per_atom": 77, "magnetic_order": "none"}, "notes_on_the_results": {"notes": ["Electrons, whose edge lies at the zone-boundary point k = (0, 0, 0.5): 7.13 mₑ at 3° from a, 33.1 at 8° from the normal to the ab plane and 140 at 6° from the normal to the ac plane, with a harmonic mean of 16.9. Within the layers the mass runs from 7.14 mₑ along a to 130 along b, with a harmonic mean of 13.5, or 12.5 with the heavier counted as 50. Their density-of-states mass, with all bands and valleys, is 9.73 mₑ. At the edge's own wavevector, the next band lies 0.21 eV higher. Among the states within 0.1 eV of the edge, that vertical distance falls to about 0.07 eV.", "Holes, whose edge lies at the zone-boundary point k = (0, 0, 0.5): 10.6 mₑ at 20° from [1−1−1], 35.5 at 14° from b and 60 at 12° from the normal to the bc plane, with a harmonic mean of 21.6. Within the layers the mass runs from 28.0 mₑ at 7° from [1−10] to 44.2 at 19° from [110], with a harmonic mean of 34.3. Their density-of-states mass, with all bands and valleys, is 10.4 mₑ. At the edge's own wavevector, the next band lies 0.09 eV lower. Among the states within 0.1 eV of the edge, that vertical distance falls to about 0.01 eV."], "on_the_method": {"known_error": "We have no test on bands as narrow as its electrons' and holes', whose masses depend strongly on the functional, and whose real carriers often hop as small polarons."}}, "run_times": {"this_property": ["r²SCAN+rVV10 single point with band energies, 5 runs (80 atoms, 16 k-points): from 21 s (bands at 34 k-points) to 99 s (bands at 320 k-points) on 16 vCPUs (AMD EPYC), summing to 5.0 min.", "BoltzTraP2, band interpolation and Boltzmann transport (80 atoms, 19 bands, 314 irreducible k-points): 8 s on 4 vCPUs (AMD EPYC).", "Together these used 81 vCPU-minutes."]}}